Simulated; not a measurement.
{"formula": "PbMn(SO4)2", "space_group": "P4_32_12", "property": "magnetic ordering temperature, exchange couplings and magnons", "method": {"name": "r²SCAN+U (U = 1.7 eV on Mn) fit to collinear orders' energies, with a classical Monte Carlo", "program": "The DFT code and UppASD 6.0.2", "known_error": "On oxides and fluorides with a U it was mostly too low, and came within a quarter of the measured ordering temperature for 7 of 9 in our first test but only 1 of 11 in a second, where it gave 0.1 to 2 times the measured one, and it was far too high for a ferromagnetic iodide."}, "notes": ["The couplings are from the energies of collinear orders, with the relaxed crystal held. 12 runs were made, in cells of up to 96 atoms. The k-meshes have 8 to 16 points.", "The Curie–Weiss temperature is much rougher than an ordering temperature, and can have the wrong sign where couplings compete.", "A coupling's neighbours are the number of such pairs that an atom of its first site has, on average.", "With the same couplings, quantum spins S would have mean-field and Curie–Weiss temperatures (S + 1)/S times as large as these classical ones.", "With a U the couplings and magnons may still be too strong. Classical spins order too low, which can hide that in the temperature.", "The values leave out spin–orbit coupling.", "The remaining notes are on the crystal's structure and ground state.", "In our tests on oxides of divalent Mn or Ni, the gap in r²SCAN with a U was mostly too narrow, by up to 1.8 eV.", "With spin–orbit coupling a gap in r²SCAN+U is usually too narrow, so it needn't be nearer the real one than the gap without.", "r²SCAN+U can choose the wrong magnetic order, or give one to a crystal that really has none."], "caution": "Some of these results are doubtful; see the notes after them.", "structure": {"cell": {"a": 6.774, "c": 13.818}, "sites": [["Pb", "4a", 0.2492, 0.2492, 0], ["Mn", "4a", 0.6659, 0.6659, 0], ["S", "8b", 0.1744, 0.7543, 0.0073], ["O", "8b", 0.0099, 0.3599, 0.4953], ["O", "8b", 0.1107, 0.1597, 0.2644], ["O", "8b", 0.115, 0.7905, 0.5767], ["O", "8b", 0.1212, 0.8295, 0.4049]], "relaxed_in": "r²SCAN+U (U = 1.7 eV on Mn)", "starting_structure": "a measured one from the Crystallography Open Database"}, "values": {"neel_temperature_K": 3.7, "mean_field_temperature_K": 8.6, "curie_weiss_temperature_K": -9.2, "model_keeps_the_order": true, "magnon_bandwidth_meV": 0.92, "mean_spins_with_what_they_induce_μB": {"Mn": 5.0}, "chief_couplings": [{"pair": "Mn–Mn", "distance_Å": 4.97, "neighbours": 4, "spins": "half opposed", "J_meV": -0.04}, {"pair": "Mn–Mn", "distance_Å": 6.77, "neighbours": 4, "spins": "opposed", "J_meV": -0.55}]}, "ground_state": {"method": "r²SCAN+U", "program": "dft", "energy_above_hull_meV_per_atom": 0, "magnetic_order": "antiferromagnetic"}, "notes_on_the_results": {"notes": ["They are fitted to E = −Σ J e·e over pairs of unit vectors, so a positive J favours parallel spins. There are 5 couplings, out to 8.6 Å, which take in those of longer bonds. Of the couplings, 3 are too small to tell from none, and taken as none. The fit misses the energies by 0.01 meV per spin, where those energies span 2.3 meV per spin.", "All of one atom's couplings add up to: Mn +2.22 meV. In such a sum each counts as positive where it favours this order. In the model, parallel spins lie 2.3 meV per spin above this order, with the structure held.", "In the model this order is stable against every small turn, so no spiral, canting or other order lies lower.", "In one direction its order has next to no stiffness, since its layers or chains are hardly coupled or since couplings cancel, and a lone layer or chain of such spins never quite orders. So the Monte Carlo's figure is only an estimate: the temperature at which the order spreads across the finite sample that was simulated, or across one of its layers. Whether and where the real crystal orders would depend on its anisotropy and on quantum fluctuations, which are left out.", "The magnons are from linear spin-wave theory without anisotropy, and a softer mode lies below the long waves, so no speed is given for them.", "The remaining notes are on the crystal's structure and ground state.", "The ground state's band edges weren't searched for again with spin–orbit coupling, so its gap with that may be too wide."]}, "run_times": {"this_property": ["r²SCAN+U single point, 12 runs (spin-polarised): from 18 s (48 atoms, 16 k-points) to 45 s (96 atoms, 12 k-points) on 16 vCPUs (AMD EPYC), summing to 5.7 min.", "UppASD, classical Heisenberg Monte Carlo temperature scan with the model's ground state and spin waves (8 spins and 32 couplings per cell, supercells of some thousands of spins): 57 s on 16 vCPUs (AMD EPYC).", "Together these used 1.8 vCPU-hours."]}}